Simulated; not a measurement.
{"formula": "In2TeSe2", "space_group": "I4_1md", "property": "quasiparticle band gap", "method": {"name": "G₀W₀ from r²SCAN, without phonons or spin–orbit coupling, but for the values that name the coupling", "program": "dft", "known_error": "In our tests on 16 semiconductors with heavy atoms, none an oxide, G₀W₀ from r²SCAN missed the measured band gap by 0.2 eV on average without spin–orbit coupling, and by 0.13 with it."}, "notes": ["For the gap with spin–orbit coupling, each band edge is moved as the coupling moves it in r²SCAN.", "The DFT code gives the quasiparticle levels, and our own scripts extrapolate them in plane waves and k-points and interpolate them onto a denser mesh of k-points."], "values": {"band_gap_eV": 2.65, "gap_type": "direct", "valence_top_at": "Γ", "conduction_bottom_at": "Γ", "least_direct_gap_eV": 2.65, "numerical_error_eV": 0.07, "quasiparticle_weight_at_valence_top": 0.76, "quasiparticle_weight_at_conduction_bottom": 0.79, "gap_between_the_same_states_in_r²SCAN_eV": 1.81, "gap_between_the_same_states_with_bare_exchange_eV": 7.5, "band_gap_with_spin_orbit_eV": 2.49, "least_direct_gap_with_spin_orbit_eV": 2.49}, "structure": {"cell": {"a": 7.698, "c": 11.441}, "sites": [["In", "8b", 0, 0.2301, 0], ["Te", "4a", 0, 0, 0.5944], ["Se", "8b", 0, 0.2458, 0.2265]], "relaxed_in": "r²SCAN+rVV10", "starting_structure": "a calculated one, made by putting other elements into a structure from the Materials Project or the Crystallography Open Database and relaxing it with the learned potential PET-OMat"}, "ground_state": {"method": "r²SCAN+rVV10", "program": "dft", "energy_above_hull_meV_per_atom": 9, "band_gap_eV": 1.77, "band_gap_with_spin_orbit_eV": 1.61, "magnetic_order": "none"}, "notes_on_the_results": {"notes": ["G₀W₀ starts from r²SCAN without rVV10, whose gap on this structure is 1.81 eV.", "On 16 k-points, with the screening and the empty bands cut off at 100 eV, G₀W₀'s gap is an unconverged 2.55 eV. Extrapolating the mesh, from 8 and 16 points, changes that by +0.06 eV. Extrapolating the basis, by runs with harder PAW files and cutoffs of up to 260 eV on a coarser mesh, and by a remainder that is fitted to higher cutoffs in small cells, changes it by +0.04 eV. The numerical error is about ±0.07 eV, mostly from the basis."]}, "run_times": {"this_property": ["G₀W₀@r²SCAN quasiparticle energies with their ground state, 5 runs (10 atoms): from 10 s (1 k-point, 844 bands, 100 eV screening cutoff) to 56 s (16 k-points, 844 bands, 100 eV screening cutoff) on 4 vCPUs (AMD EPYC), summing to 2.2 min.", "G₀W₀@r²SCAN quasiparticle energies with their ground state (10 atoms, 1 k-point, 3,317 bands, 260 eV screening cutoff): 24 s on 16 vCPUs (AMD EPYC).", "r²SCAN+rVV10 single point with band energies, 2 runs (10 atoms, 3×3×3 k-mesh): 5 s (bands at 2 k-points) and 10 s (bands at 1 k-point) on 4 vCPUs.", "r²SCAN single point, 2 runs (10 atoms): 5 s (3×3×3 k-mesh) and 22 s (5×5×5 k-mesh) on 4 vCPUs.", "r²SCAN single point with band energies (10 atoms, 3×3×3 k-mesh, bands at 42 k-points): 10 s on 16 vCPUs (Intel Xeon).", "r²SCAN single point with band energies, 2 runs (10 atoms, 3×3×3 k-mesh): 6 s (bands at 3 k-points) and 7 s (bands at 1 k-point) on 4 vCPUs.", "r²SCAN+SOC single point with band energies (10 atoms, 3×3×3 k-mesh, with a search for the band edges over many further k-points): 4 s on one H100 GPU.", "Together these used 22 vCPU-minutes and 4 s of an H100."]}}